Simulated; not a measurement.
{"formula": "ScRh2Ge", "space_group": "I4/mmm", "property": "Bader charges", "method": {"name": "r²SCAN, with Bader's analysis of the density", "program": "our DFT code", "known_error": "In our tests on over 100 crystals, our DFT code's and VASP's mean charges of an element differed by 0.01 e in the median, and by about 0.3 e at most, in perchlorates, where our DFT code's match a calculation with all the electrons."}, "notes": ["A Bader charge is not an oxidation state: in a salt it's usually smaller, and in an alloy it also counts how the atoms share the space.", "Our own script averages the atoms' charges, and gives any maximum of the density on a bond between two like atoms of a non-metal or metalloid to those atoms.", "Electrons between the atoms, as in an electride, count as an atom's unless the density has a maximum there."], "caution": "The crystal's structure or ground state is in some doubt; see the notes after the results.", "values": {"mean_charges_e": {"Sc": 1.56, "Rh": -0.79, "Ge": 0.02}, "mean_basin_volumes_Å3": {"Sc": 9.3, "Rh": 17.7, "Ge": 14.8}}, "structure": {"cell": {"a": 4.169, "c": 6.845}, "sites": [["Sc", "2a", 0, 0, 0], ["Rh", "4d", 0, 0.5, 0.25], ["Ge", "2b", 0, 0, 0.5]], "relaxed_in": "r²SCAN", "starting_structure": "a calculated one from the Alexandria database"}, "ground_state": {"method": "r²SCAN", "program": "our DFT code", "energy_above_hull_meV_per_atom": 19, "magnetic_order": "none"}, "notes_on_the_results": {"notes": ["The remaining notes are on the crystal's structure and ground state.", "Learned potentials relaxed some other structures of this formula and put them higher, and DFT didn't calculate them, so one may still be lower."]}, "run_times": {"this_property": ["Our DFT code, r²SCAN single point with Bader charges (4 atoms, 3,888 k-points): 22 s on 4 vCPUs (AMD EPYC)."]}}